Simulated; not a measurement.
{"material": "amorphous Hf₇₇Al₂₃ oxide", "family": "amorphous high-κ oxides", "design": {"base": "Hf", "second": "Al", "second_percent": 23, "third": null, "third_percent": 0, "fourth": null, "fourth_percent": 0, "nitrogen": 0}, "nominal_atomic_percent": {"Al": 7.97, "Hf": 26.69, "O": 65.34}, "method": "The learned potential PET-MAD-S 1.6 cooled 6 melts of about 100 atoms (starting temperature 4200 to 4500 K) at 91 to 98 K/ps, with its pressure corrected to DFT's, to 45% of their starting temperature, and then to 300 K in a few ps. r²SCAN+rVV10 then relaxed each glass's atoms and volume at 0 K. Springs kept the hot anions from pairing. So fast a quench leaves more disorder than a real glass has, and the composition may really crystallise or unmix. VASP then calculated the cells in r²SCAN+rVV10 at one k-point, without spin. A cell counts as relaxed if no force is over 0.15 eV/Å. A learned potential proposes how the ions follow a strain or a field, and directions in which it slides are pinned. That can leave one cell's modulus a fifth too high. The moduli are Voigt's averages, an upper bound. Neighbours are counted within 1.32 times the cation's usual distance to its three nearest anions, and their means are over the cations. The mean bond length averages each kind of bond's median. The formation energy is from the elements' crystals and molecules, whose runs had their own cutoff and k-meshes, with no correction. The electrons' responses are plain r²SCAN's. The spectrum is of independent electrons on a finer mesh, with the empty bands raised by HSE06's shift. Tauc's line is fitted where α is 30,000 to 200,000 per cm, and no gap is given where it ends well below the cells' lowest transitions. The index is at 633 nm, from ε∞ in a finite field, with that spectrum's dispersion.", "check_against_measurements": {"summary": "Against measurements on dense films and bulk glasses of oxides and oxynitrides, this method's mean error, and its root-mean-square error in a change, were: density 1% low and 5% (45 cases); Young's modulus 18% low and 21% (29 cases); index 1% high and 3% (34 cases); dielectric constant κ 3% low and 37% (76 cases); Tauc gap 13% low and 23% (31 cases, and 1 with no value). Over amorphous materials of all sorts, they were 1% high and 2% for 50 bond lengths, and 1% high and 13% for 53 coordination numbers. No formation energy or thermal conductivity was compared.", "properties": {"density": {"bar": "met", "least_change_taken_as_resolved": "12%"}, "Young's modulus": {"bar": "missed, with an error in a change of 21% (23% among films), against a bar of 11% and 64% for predicting no change", "least_change_taken_as_resolved": "26%"}, "refractive index": {"bar": "missed, with an error in a change of 4.1% among films, against a bar of 3.5% and 19% for predicting no change", "least_change_taken_as_resolved": "7%"}, "dielectric constant κ": {"bar": "missed, with an error in a change of 37% (45% among films), against a bar of 15% and 90% for predicting no change", "least_change_taken_as_resolved": "57%"}, "Tauc gap": {"bar": "missed, with an error in a change of 23%, against a bar of 9% and 39% for predicting no change", "least_change_taken_as_resolved": "26%"}, "mean bond length": {"bar": "missed, with an error in a change of 2.7% among films, against a bar of 2% and 22% for predicting no change", "least_change_taken_as_resolved": "4%"}, "mean coordination number": {"bar": "missed, with an error in a change of 13% (15% among films), against a bar of 10% and 69% for predicting no change", "least_change_taken_as_resolved": "17%"}}}, "density_g_per_cm3": {"mean": 8.328, "standard_error": 0.109, "cells": 6}, "youngs_modulus_gpa": {"mean": 152.609, "standard_error": 3.802, "cells": 6}, "refractive_index": {"mean": 2.021, "standard_error": 0.015, "cells": 4}, "static_dielectric_constant": {"mean": 17.145, "standard_error": 0.971, "cells": 4}, "tauc_gap_ev": {"mean": 5.549, "standard_error": 0.032, "cells": 4}, "mean_coordination": {"mean": 6.081, "standard_error": 0.054, "cells": 6}, "mean_bond_length_angstrom": {"mean": 2.064, "standard_error": 0.005, "cells": 6}, "formation_energy_ev_per_atom": {"mean": -3.611, "standard_error": 0.004, "cells": 6}, "reuss_lower_bound_on_youngs_modulus_gpa": 141.213, "neighbours": {"Al": {"O": {"number": 4.771, "median_distance_angstrom": 1.823}}, "Hf": {"O": {"number": 6.472, "median_distance_angstrom": 2.117}}, "O": {"Al": {"number": 0.581, "median_distance_angstrom": 1.823}, "Hf": {"number": 2.645, "median_distance_angstrom": 2.117}}}, "spectrum": {"note": "Near and below the gap it includes the defect states that so fast a quench leaves.", "photon_energy_ev": [4.5, 5.0, 5.5, 6.0, 6.5, 7.0, 7.5, 8.0, 8.5], "epsilon_2": [0.0, 0.0, 0.035, 0.248, 1.002, 2.097, 3.458, 4.427, 4.83]}, "notes_on_the_results": {"remarks": ["HSE06's highest filled and lowest empty levels at Γ, which may be a defect's, lie 5.58, 5.27, 5.32, 5.34 eV apart in the cells. It puts the six levels on each side of the gap 1.12 eV further apart, on average, than r²SCAN does.", "Tauc's line is fitted to the cells' mean r²SCAN spectrum of independent electrons, raised by that much, where α is 30,000 to 200,000 cm⁻¹. α first reaches 10,000 cm⁻¹ at 5.75 eV and 100,000 cm⁻¹ at 6.40 eV.", "The cells' own indices are 1.975, 2.032, 2.032, 2.045, and those cells' mean density is 8.399 g/cm³."]}, "run_times": ["melt and quench on the learned potential PET-MAD-S 1.6 (with VASP's single points, to correct its pressure), 6 runs (98 to 101 atoms): 4,718 to 7,841 s each on 4 vCPUs (AMD EPYC).", "r²SCAN+rVV10 relaxation in VASP, 6 runs (98 to 101 atoms): 284 to 434 s each on 16 vCPUs (AMD EPYC, Intel Xeon).", "r²SCAN response to a field in VASP, 4 runs (101 atoms): 758 to 2,336 s each on 16 vCPUs (AMD EPYC, Intel Xeon).", "r²SCAN+rVV10 force constants in VASP, 4 runs (101 atoms): 535 to 995 s each on 16 vCPUs (AMD EPYC, Intel Xeon).", "r²SCAN+rVV10 elastic constants in VASP, 6 runs (98 to 101 atoms): 769 to 1,351 s each on 16 vCPUs (AMD EPYC, Intel Xeon).", "HSE06 levels in VASP, 4 runs (101 atoms): 175 to 377 s each on 16 vCPUs (AMD EPYC, Intel Xeon).", "r²SCAN optical spectrum in VASP, 4 runs (101 atoms): 574 to 747 s each on 16 vCPUs (AMD EPYC, Intel Xeon)."]}